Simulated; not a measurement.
{"formula": "Y3Mg3Pd2Al", "space_group": "P-62m", "property": "plasma frequency and Fermi velocity", "method": {"name": "r²SCAN", "program": "The DFT code and BoltzTraP2 26.3.1", "known_error": "In our tests on 28 metals, its plasma frequencies missed the measured ones by 13% in the median and were mostly too high, most of all in the magnets Fe and FeSn, at 1.7 and 2.6 times the measured."}, "notes": ["BoltzTraP2 interpolated the bands from 240 irreducible k-points. The sums over the Fermi surface are at 300 K, without spin–orbit coupling. The plasma frequency is Drude's, unscreened. All electrons are taken to have one mean free path λ, which isn't calculated. Correlations that make electrons heavier are left out."], "structure": {"cell": {"a": 7.473, "c": 4.159}, "sites": [["Y", "3f", 0.42, 0, 0], ["Mg", "3g", 0.7506, 0, 0.5], ["Pd", "2d", "1/3", "2/3", 0.5], ["Al", "1a", 0, 0, 0]], "relaxed_in": "r²SCAN", "starting_structure": "a calculated one from the Open Quantum Materials Database"}, "values": {"plasma_frequency_eV": 3.76, "rms_fermi_velocity_1e5_m_per_s": 3.92, "resistivity_times_mean_free_path_1e-16_ohm_m2": 15.4, "lowest_plasma_frequency_eV": 2.51, "highest_plasma_frequency_eV": 5.45, "resistivity_times_mean_free_path_along_best_axis_1e-16_ohm_m2": 7.76, "resistivity_times_mean_free_path_along_worst_axis_1e-16_ohm_m2": 30.1}, "ground_state": {"method": "r²SCAN", "program": "dft", "energy_above_hull_meV_per_atom": 59, "magnetic_order": "none"}, "notes_on_the_results": {"notes": ["The plasma frequency is 2.51 eV in the ab plane and 5.45 along c, with a root mean square of 3.76. On their own k-mesh, these sums have 0.79 states per eV and atom at the Fermi level.", "The resistivity times λ is 30.1 × 10⁻¹⁶ Ω m² in the ab plane and 7.76 along c, with a harmonic mean of 15.4."]}, "run_times": {"this_property": ["r²SCAN single point with band energies (9 atoms, 270 k-points, bands at 48 k-points): 11 s on 4 vCPUs (AMD EPYC).", "r²SCAN single point with band energies, 4 runs (9 atoms, 270 k-points): from 13 s (bands at 240 k-points) to 27 s (bands at 320 k-points) on 16 vCPUs (Intel Xeon), summing to 83 s.", "BoltzTraP2, band interpolation and Boltzmann transport, 3 runs (9 atoms, 6 bands): from 4 s (48 irreducible k-points) to 6 s (240 irreducible k-points) on 4 vCPUs, summing to 15 s.", "Together these used 24 vCPU-minutes."]}}